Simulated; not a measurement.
{"formula": "SrCa2WO6", "space_group": "R3", "property": "spontaneous polarisation and its reversal", "method": {"name": "r²SCAN, by the Berry phase along a path from a relaxed non-polar structure, at 0 K", "program": "Our DFT code, with our own scripts for that structure, the path, the branch and the barrier", "known_error": "In our tests on 22 ferroelectric phases, the polarisation at 0 K was typically 28% from the one measured at finite temperature and usually too high, by half or more in all five with barriers under 5 meV per atom. At worst it was 6.6 times the measured one in SrBi₂Ta₂O₉ and 3.5 times in Sn₂P₂S₆, or 1.9 and 2.3 times other published values, which we took up only after seeing those misses. No measurement tests the barrier or the field."}, "notes": ["The polarisation is the change from the reference, a non-polar structure halfway to the reversed crystal, on the one branch that the Berry phase follows over 6 points of a path from there to the crystal, which are interpolated and not relaxed. It is the charge that this route carries, and one that moves other atoms, or turns whole molecules, can give another size or the opposite sign.", "The reference was relaxed with its symmetry held, and is given with its own axes, origin and order of sites.", "The shifts of the crystal's sites run from the reference to the crystal, and are measured from the mean of the O atoms.", "The ideal field comes from the path's steepest slope of the energy against the polarisation, with the whole crystal turning over at once. Real crystals switch at far lower fields, by moving the walls between domains, if they don't break down first.", "Of three far references that were found, DFT was given only the one that a learned potential, PET-OMat, chose after relaxing each itself. No value here is the potential's.", "References were sought only in the crystal's primitive cell. An antipolar order that needs a larger cell wasn't tried, and could lie far lower, even below the crystal.", "The values leave out spin–orbit coupling.", "The remaining notes are on the crystal's structure and ground state.", "In a wide-gap oxide of Ti, V, Nb, Ta, Mo or W, the gap in r²SCAN is typically 0 to 15% below the measured edge of absorption, by our tests.", "With spin–orbit coupling a gap in r²SCAN is usually too narrow, so it needn't be nearer the real one than the gap without."], "caution": "Some of these results are doubtful; see the notes after them.", "values": {"spontaneous_polarisation_μC_per_cm2": 58.1, "switching_barrier_upper_bound_meV_per_atom": 39.6, "polar_well_depth_upper_bound_meV_per_atom": 16.4, "ideal_switching_field_upper_bound_MV_per_cm": 31.3, "its_components_along_the_axes_μC_per_cm2": {"c": -58.1}, "quanta_between_branches_μC_per_cm2": {"c": 168}, "shifts_along_the_polarisation_Å": {"Sr": 0.4, "Ca1": 1.27, "Ca2": 0.33, "W": 0.16, "O1": -0.1, "O2": 0.1}, "reference_band_gap_eV": 3.68, "reference_energy_above_the_crystal_meV_per_atom": 16.4, "reference_structure": {"space_group": "R-3", "cell": {"a": 5.914, "c": 14.065}, "sites": [["Sr", "3a", 0, 0, 0], ["Ca", "6c", 0, 0, 0.2789], ["W", "3b", 0, 0, 0.5], ["O", "18f", 0.0136, 0.2691, 0.5814]]}}, "structure": {"cell": {"a": 5.742, "c": 14.937}, "sites": [["Sr", "3a", 0, 0, 0], ["Ca", "3a", 0, 0, 0.2203], ["Ca", "3a", 0, 0, 0.7256], ["W", "3a", 0, 0, 0.5159], ["O", "9b", 0.0668, 0.3649, 0.1183], ["O", "9b", 0.0734, 0.6706, 0.2679]], "relaxed_in": "r²SCAN", "starting_structure": "a calculated one from the Alexandria database"}, "ground_state": {"method": "r²SCAN", "program": "our DFT code", "energy_above_hull_meV_per_atom": 81, "magnetic_order": "none"}, "repeats": [{"of": "a switching path", "report": ["Spontaneous polarisation, by VASP with r²SCAN, on the crystal relaxed again in that code: 58.1 μC/cm², along −c. A non-polar structure, halfway to the reversed crystal, was relaxed with its symmetry held, and the Berry phase was followed over 6 points on a path from it to the crystal. The value is the charge that this route carries, and one that moves other atoms, or turns whole molecules, can give another size or the opposite sign.", "The reference, printed below with its own axes, origin and order of sites, has space group R-3 and 14.19 Å³ per atom, and lies 16.4 meV per atom above the crystal (164 per formula unit), so the polar well is at most that deep.", "{\"group\": \"R-3\", \"cell\": {\"a\": 5.912, \"c\": 14.066}, \"sites\": [[\"Sr\", \"3a\", 0, 0, 0], [\"Ca\", \"6c\", 0, 0, 0.2789], [\"W\", \"3b\", 0, 0, 0.5], [\"O\", \"18f\", 0.0133, 0.2691, 0.5814]]}", "From the reference to the crystal, the crystal's sites move along the polarisation by Sr +0.40, Ca1 +1.27, Ca2 +0.33, W +0.16, O1 −0.10 and O2 +0.10 Å, measured from the mean of the O atoms.", "Barrier to reversal: at most 39.7 meV per atom, at 47% of the way from the crystal to the reference. The points between the two are interpolated and not relaxed, so the hump may be far smaller or absent on a better path, and another route could be easier. Without the hump, the barrier would be the reference's own height.", "Ideal switching field: at most 31.4 MV/cm, from the path's steepest slope of the energy against the polarisation, with the whole crystal turning over at once. Real crystals switch at far lower fields, by moving the walls between domains, if they don't break down first.", "It has a gap at every point that was calculated on the path, and the reference's gap in r²SCAN is 3.68 eV.", "Only the references that set the first code's values were calculated."], "run_times": {"this_calculation": ["The learned potential PET-OMat, finite-difference Hessian to precondition DFT's relaxation, 3 runs (10 atoms): 9 to 13 s each on 4 vCPUs (AMD EPYC), summing to 32 s."]}}], "notes_on_the_results": {"notes": ["The path has a hump, 47% of the way from the crystal to the reference. It may be far smaller or absent on a better path, and another route could be easier. Without the hump, the barrier would be the reference's own height.", "The path has a gap at every point that was calculated.", "Another reference, in space group R32, lies 596 meV per atom above the crystal. Its unrelaxed path's barrier is 596 meV per atom. By that route the polarisation would be 110 μC/cm² along +c, since other atoms end in other places, and so more or less charge is carried across the crystal.", "The search went on to far references, which take a large shear, or a shift of over 1.2 Å for some atom or 0.56 Å as a root mean square. Their paths' values are printed only for comparison, since a real crystal may well not switch by so long a route.", "A far one, in space group R32, lies 173 meV per atom above the crystal. Its unrelaxed path's barrier is 300 meV per atom, and it carries 58.1 μC/cm²."]}, "run_times": {"this_property": ["Our DFT code, r²SCAN relaxation, 5 runs (10 atoms): from 6 s (4×4×4 k-mesh, 2 steps) to 13 s (4×4×4 k-mesh, 9 steps) on 4 vCPUs (AMD EPYC), summing to 51 s.", "Our DFT code, r²SCAN single point, 3 runs (10 atoms): from 12 s (7×7×7 k-mesh) to 12 s (320 k-points) on 4 vCPUs (AMD EPYC), summing to 36 s.", "Our DFT code, r²SCAN single point with band energies, 8 runs (10 atoms): from 6 s (4×4×4 k-mesh, bands at 30 k-points) to 25 s (175 k-points, bands at 102 k-points) on 4 vCPUs (AMD EPYC), summing to 1.7 min.", "Our DFT code, r²SCAN single point with Berry-phase polarisation, 22 runs (10 atoms): from 7 s (5×5×5 k-mesh) to 29 s (8×8×8 k-mesh) on 4 vCPUs (AMD EPYC), summing to 4.8 min.", "The learned potential PET-OMat, screening of polarisation-switching paths (10 atoms, 3 paths): 16 s on 4 vCPUs (AMD EPYC).", "Together these used 33 vCPU-minutes."]}}